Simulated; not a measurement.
{"formula": "RbKRe2O8", "space_group": "C2/m", "property": "orbital make-up of the electronic states", "method": {"name": "r²SCAN, with Löwdin's projections of the states", "program": "our DFT code", "known_error": "In our tests on 61 crystals, our DFT code and VASP agreed within 0.05 eV on a centre and 1 point on a share nine times in ten, but another choice of orbitals often changes a share by 10 to 60% of itself, and typically moves a centre by 0.1 eV, or by 0.3 for an early metal's d and 0.7 for a metal's p."}, "notes": ["Our DFT code projects the states on free atoms' orbitals, made orthogonal by Löwdin's method, and our own script averages over energy, so counts and shares are approximate.", "A shell's centre is the mean energy of the middle 80% of its filled states, over all its element's atoms, and its marks are the means around their 10% and 90% points. Its count includes its share of the bonds, so a formally empty shell has one too.", "What a shell has below the lowest energy that is counted, as in the 2s bands of N, O and F, is left out, so its count can be short.", "Energies are from the valence-band top, and states are counted down to −12 eV, or −17 for Rb 4p and K 3p. A shell may have gaps between its marks, so its centre is a mean and needn't be a level. Weight in a distant band can pull a mark far out, and the centre too.", "The shares of the highest filled and the lowest empty state are means over any states that are degenerate with them. Those within 0.3 eV can differ, since a flatter band nearby can outweigh that state.", "The rest of the states lies in shells that aren't named, such as most elements' outer s, or in no orbital, as between the atoms. Most metals' empty p shells aren't projected on, so their neighbours' counts and shares take in part of that weight.", "These states are calculated without spin–orbit coupling, which would split Rb 4p and Re 5d.", "The remaining notes are on the crystal's structure and ground state.", "The gap in r²SCAN is typically 20 to 30% too narrow, by our tests."], "values": {"filled_shells": {"Rb 4p": {"electrons_per_atom": 6.0, "centre_eV": -7.69, "lower_mark_eV": -7.7, "upper_mark_eV": -7.6}, "K 3p": {"electrons_per_atom": 6.0, "centre_eV": -10.19, "lower_mark_eV": -10.3, "upper_mark_eV": -10.1}, "Re 5d": {"electrons_per_atom": 3.9, "centre_eV": -3.8, "lower_mark_eV": -4.1, "upper_mark_eV": -3.6}, "O 2p": {"electrons_per_atom": 4.7, "centre_eV": -1.61, "lower_mark_eV": -3.9, "upper_mark_eV": -0.2}}, "shares_within_0.3_eV_of_the_valence_band_top_percent": {"O 2p": 99, "the rest": 1}, "shares_within_0.3_eV_of_the_conduction_band_bottom_percent": {"Re 5d": 49, "O 2p": 45, "the rest": 5}, "shares_of_the_highest_filled_state_percent": {"O 2p": 99, "the rest": 1}, "shares_of_the_lowest_empty_state_percent": {"Re 5d": 49, "O 2p": 41, "the rest": 11}}, "structure": {"cell": {"a": 10.998, "b": 6.044, "c": 7.246, "beta": 112.05}, "sites": [["Rb", "2a", 0, 0, 0], ["K", "2d", 0, 0.5, 0.5], ["Re", "4i", 0.2191, 0, 0.6982], ["O", "4i", 0.1553, 0, 0.4398], ["O", "4i", 0.3885, 0, 0.7848], ["O", "8j", 0.1628, 0.2311, 0.7818]], "relaxed_in": "r²SCAN", "starting_structure": "a calculated one from the Alexandria database"}, "ground_state": {"method": "r²SCAN", "program": "our DFT code", "energy_above_hull_meV_per_atom": 42, "magnetic_order": "none"}, "notes_on_the_results": {"notes": ["The highest energy at which Rb 4p holds most of the states is −7.61 eV, and the next band begins 3.35 eV above that. The highest energy at which K 3p holds most of the states is −10.06 eV, and the next band begins 2.30 eV above that."]}, "run_times": {"this_property": ["Our DFT code, r²SCAN single point with density of states (12 atoms, 100 k-points, 1,089-point k-mesh for the density of states): 36 s on 16 vCPUs (Intel Xeon)."]}}